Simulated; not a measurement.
{"capacitor": "A film of wurtzite Zn₀.₆₇Mg₀.₃₃O (0001), 8 cation planes thick, at the polar bulk's lattice, between C-ended TiC(111) electrodes", "model": "It's a periodic stack at 0 K, which starts as one domain with abrupt, coherent interfaces, though the search may move their outermost anions. One slab of the electrode joins the film's top to the next image's bottom, which shorts the capacitor. The cell's area is 27.2 Å², each plane has 3 of the film's cations, and the electrodes are strained onto it. The alloy is one ordered arrangement, with the same composition in every layer, and its rarer cations in zigzag chains of neighbours across the film, so its gap can differ from a random alloy's. Unless a change is named, the film starts stoichiometric, in whole bilayers. Polarisation is counted from the flat, layered form's, so it points to the metal-polar face.", "method": "Plane-wave PAW DFT in VASP 6.6.1 at 520 eV, with 6 irreducible k-points, Gaussian smearing of 0.15 eV and no spin. For each face the learned potential PET-MAD proposed structures, from a basin-hopping search of the registry and the outermost atoms' places, at one orientation of the electrode. Where it found several low ones, they were ranked by three DFT steps each, in a film of 6 cation planes whose middle was held as in the bulk. The whole stack's atoms and its third cell vector were then relaxed in r²SCAN+rVV10, with PET-MAD proposing the steps. Every other method is a single point on that structure. A barrier is the distance from the Fermi level to the film's band edge, extrapolated to its outermost cations along the straight line of the electrostatic potential at its middle's atoms, whose slope is the field. In a polar (001) fluorite that line is fitted with a tail from each face, which falls to 31% a plane, so its field is the one that the middle would have without the faces' distortions. r²SCAN+rVV10's edges are those of a crystal that repeats the film's middle, on a Γ-centred mesh and without spin–orbit coupling. Each other method's edges are those, moved by its difference from r²SCAN+rVV10 in the bulk. r²SCAN+rVV10, PBEsol, LDA and RPBE, whose gaps are too small, are each self-consistent in the whole stack. The values with HSE06's edges keep r²SCAN+rVV10's potential and Fermi level in the stack. The polarisation is the Berry phase of the crystal that repeats the middle, and the displacement field adds the electrons' response to the film's field, by PBEsol's optical permittivity. A layer's offset is null where it lacks a fifth or more of the bulk's anions. A contact is a pair within 1.2 times the sum of its covalent radii, and isn't a bond where anions lie between two metals.", "known_errors": "These ideal interfaces miss our marks against measured ones, which are rough, oxidised and full of defects. Our 52 barriers with HSE06's edges are a mean of 0.6 eV (28%) off, counting three that we couldn't calculate as wholly wrong, and their changes between electrodes 0.47 eV (94%), with 71% of signs right. In GaN the Fermi level always came out too near the valence band, by up to 1.2 eV. In our own tests, HSE06 in the whole stack differed from its edges alone by a mean of 0.15 eV, and by up to 0.7 (25%). An electrode twice as thick moved two stacks' barriers by up to 0.07 eV (3%), and Quantum ESPRESSO matched VASP's PBEsol barriers to a mean of 0.01 eV (under 1%). The barriers' changes on switching also miss our mark. Eight are a mean of 0.7 eV (130%) from measured ones, which is worse than guessing no change. SrRuO₃'s screening length on BaTiO₃ is 2.1 and 3.4 times two measured ones. An electrode twice as thick moved two stacks' changes by 0.05 eV (14 and 10%). Faces of nearly the same energy can have very different barriers, and the search can miss a lower one. Between HfO₂, Hf₀.₅Zr₀.₅O₂ and ZrO₂ on one electrode, beyond the usual shift between those films, 30% of the barriers differed by over 0.25 eV (14% of their mean), and the worst by 2.5 eV, which can reverse the change on switching. So such a difference may come from the face that was found, and not from the film or electrode.", "numerical_checks": "The relaxation took 8 DFT points, and left a largest force of 0.018 eV/Å. A single point with spin ended with no moment over 0.05 µB. A finer k-mesh moves PBEsol's barriers by up to 0.065 eV (4.0% of its gap), and the voltage across the film from -1.082 to -1.107 V (by 2%).", "doubts": ["The electrode is strained by up to 6.1%.", "Some of these results are doubtful; see the notes after them."], "the_film's_bulk": {"lattice": "stress-free", "atoms_in_its_cell": 12, "that_cell's_r²SCAN+rVV10_edges_A": [5.607, 5.609, 5.167], "angles_deg": [90.0, 90.0, 120.0], "gaps_eV": {"r²SCAN+rVV10": 2.15, "PBEsol": 1.62, "LDA": 1.66, "RPBE": 1.83, "HSE06": 3.45}, "the_polar_phase's_r²SCAN+rVV10_polarisation_across_the_film_uC_per_cm2": 82.8, "its_PBEsol_optical_permittivity": 4.1}, "the_electrodes": {"crystal": "rock-salt TiC", "face": "C-ended TiC(111)", "r²SCAN+rVV10_bulk_a_b_c_A": [4.319, 4.319, 4.319], "principal_strains_to_fit_the_film_percent": [6.1, 6.0], "atomic_planes": 7, "atoms_in_its_first_plane": {"C": 3}}, "on_switching": {"about": "The downward state is the upward one inverted. Each polarity has its own lowest interfaces, so these include any change in their bonding or registry, which a real electrode may not follow. The effective screening length is ε₀ times the barrier's change over the displacement field's, and is negative where that bonding outweighs the imperfect screening.", "either_electrode": {"electron_barrier_with_the_polarisation_pointing_away_less_towards_it_eV": {"r²SCAN+rVV10": 1.18, "PBEsol": 1.08, "LDA": 1.06, "RPBE": 1.15, "the_methods_agree_in_sign": "yes", "PBEsol_on_a_finer_k-mesh": 1.11}, "r²SCAN+rVV10_effective_screening_length_A": 0.068}}, "polarised_upwards": {"outcome": "It stays polar, with 95% of the bulk's polarisation across its middle.", "between_the_outermost_cation_planes_A": 18.16, "barriers_at_the_bottom_and_top_eV": {"HSE06's edges on r²SCAN+rVV10's line-up": {"for_electrons": [1.88, 0.71], "for_holes": [1.6, 2.77]}, "r²SCAN+rVV10": {"for_electrons": [1.49, 0.32], "for_holes": [0.68, 1.86]}, "PBEsol": {"for_electrons": [1.13, 0.05], "for_holes": [0.52, 1.6]}, "LDA": {"for_electrons": [1.14, 0.08], "for_holes": [0.55, 1.61]}, "RPBE": {"for_electrons": [1.36, 0.21], "for_holes": [0.5, 1.65]}, "PBEsol_on_a_finer_k-mesh": {"for_electrons": [1.09, -0.02], "for_holes": [0.56, 1.67]}}, "upward_field_in_the_film_MV_per_cm": {"r²SCAN+rVV10": -6.5, "PBEsol": -6.0, "LDA": -5.9, "RPBE": -6.3}, "r²SCAN+rVV10_in_the_middle": {"upward_polarisation_of_its_structure_at_no_field_uC_per_cm2": 78.6, "upward_displacement_field_uC_per_cm2": 76.3, "strain_across_the_film_percent": -0.5}, "r²SCAN+rVV10_cation_planes_from_the_bottom": {"height_A": [0.0, 2.77, 5.35, 7.92, 10.5, 13.06, 15.68, 18.16], "cations'_offset_above_their_layer's_anions_A": [1.07, 0.57, 0.57, 0.58, 0.58, 0.57, 0.62, -1.13], "that_offset_in_the_bulk_A": [0.61, 0.61, 0.61, 0.61, 0.61, 0.61, 0.61, 0.61], "states_at_the_Fermi_level_per_eV_and_cation": [0.012, 0.00027, 1.6e-05, 3.4e-06, 1.5e-05, 0.00035, 0.0044, 0.008], "cations'_mean_Bader_charge_e": [1.35, 1.39, 1.41, 1.41, 1.41, 1.41, 1.3, 1.0]}, "r²SCAN+rVV10_interfaces": {"bottom": {"outermost_cations_to_the_electrode's_first_plane_A": 2.29, "that_plane's_buckling_A": 0.37, "outermost_non-metals'_heights_beyond_those_cations_A": {"O": [-0.22, 0.59, 2.85]}, "contacts_from_the_film_to_the_electrode": [{"pair": "O–Ti", "per_nm2": 11.0, "shortest_and_mean_A": [1.85, 1.96]}, {"pair": "Zn–C", "per_nm2": 7.3, "shortest_and_mean_A": [2.06, 2.12]}, {"pair": "Zn–Ti", "per_nm2": 3.7, "shortest_and_mean_A": [2.8, 2.8]}], "the_film_is_reconstructed_here": "Its outermost cations lie up to 1.7 Å from the bulk's sites.", "this_face_has_reacted": "The electrode took 2 of the film's O in each cell, against 3 of its cations in a plane.", "Bader_charge_of_the_electrode's_nearer_half_e_per_nm2": 2.81, "outermost_non-metals'_mean_Bader_charges_e": {"O": -1.28}, "search": "PET-MAD relaxed 192 structures, and DFT tried 4. In J/m² over the chosen one they had 0.00, 0.03, 0.17, 0.22 in r²SCAN+rVV10, roughly, and 0.00, 0.05, 0.16, 0.47 on PET-MAD."}, "top": {"outermost_non-metals'_heights_beyond_those_cations_A": {"O": [-0.64, 2.0, 2.02]}, "the_film_is_reconstructed_here": "Its outermost cations lie up to 1.4 Å from the bulk's sites.", "this_face_has_reacted": "The electrode took 2 of the film's O in each cell, against 3 of its cations in a plane.", "outermost_non-metals'_mean_Bader_charges_e": {"O": -1.39}, "search": "PET-MAD relaxed 192 structures, and DFT tried 4. In J/m² over the chosen one they had 0.00, 0.10, 0.05, 0.63 in r²SCAN+rVV10, roughly, and 0.00, 0.09, 0.10, 0.10 on PET-MAD."}}, "r²SCAN+rVV10_structure": {"formula": "O24Mg8Zn16C12Ti9", "cell_A": [[5.607, 0.0, 0.0], [-2.804, 4.858, 0.0], [-0.351, -2.287, 29.775]]}}, "notes_on_the_results": {"doubts": ["In this stack, the bottom electrode's plane 1, counted from the film, rearranged, with atoms 1.3 Å (rms) from its crystal's sites.", "In this stack, the top electrode's plane 1, counted from the film, rearranged, with atoms 1.8 Å (rms) from its crystal's sites.", "In this stack, the bottom face reacted in the search and isn't abrupt, as the electrode took 2 of the film's O in each cell, against 3 of its cations in a plane.", "In this stack, the top face reacted in the search and isn't abrupt, as the electrode took 2 of the film's O in each cell, against 3 of its cations in a plane.", "In this stack, in PBEsol, LDA and RPBE a band edge at a face is within 0.3 eV of the Fermi level or past it, which may pin those methods there."]}, "run_times": ["r²SCAN+rVV10 relaxation of the film's bulk crystal in VASP (12 atoms): 1,563 s on 32 vCPUs (AMD EPYC).", "r²SCAN+rVV10, PBEsol, LDA, RPBE, TASK band edges of the film's bulk crystal in VASP (12 atoms): 233 s on 32 vCPUs (AMD EPYC).", "HSE06 band edges of the film's bulk crystal in VASP (12 atoms): 1,247 s on 32 vCPUs (AMD EPYC).", "r²SCAN+rVV10 Berry phases and PBEsol optical permittivity of the film's bulk crystal in VASP (12 atoms): 594 s on 32 vCPUs (AMD EPYC).", "r²SCAN+rVV10 relaxation of an electrode's bulk crystal in VASP (8 atoms): 642 s on 16 vCPUs (AMD EPYC).", "search for an interface's structure with the learned potential PET-MAD, 2 runs (45 atoms): 190 to 434 s each on 32 vCPUs (AMD EPYC).", "first relaxation of a capacitor with the learned potential PET-MAD, 8 runs (57 to 69 atoms): 14 to 25 s each on 8 vCPUs (AMD EPYC, Intel Xeon).", "r²SCAN+rVV10 relaxation of a capacitor in VASP, with steps from PET-MAD, 8 runs (57 to 69 atoms): 1,491 to 2,429 s each on 32 vCPUs (AMD EPYC, Intel Xeon).", "r²SCAN+rVV10 single point of a capacitor in VASP, with Bader charges by critic2 (69 atoms): 708 s on 32 vCPUs (AMD EPYC).", "PBEsol, LDA, RPBE single points of a capacitor in VASP (69 atoms): 523 s on 32 vCPUs (AMD EPYC).", "PBEsol single point of a capacitor in VASP (69 atoms): 514 s on 32 vCPUs (AMD EPYC).", "r²SCAN+rVV10 single point of a capacitor with spin in VASP (69 atoms): 1,185 s on 32 vCPUs (AMD EPYC).", "r²SCAN+rVV10 band edges and Berry phase of a crystal that repeats the film's middle in VASP (12 atoms): 115 s on 32 vCPUs (AMD EPYC)."]}